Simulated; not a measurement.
{"formula": "C12H18F4O6", "space_group": "P2_12_12", "property": "Bader charges", "method": {"name": "r²SCAN+rVV10, with Bader's analysis of the density", "program": "our DFT code", "known_error": "In our tests on over 100 crystals, our DFT code's and VASP's mean charges of an element differed by 0.01 e in the median, and by about 0.3 e at most, in perchlorates, where our DFT code's match a calculation with all the electrons."}, "notes": ["Sites are numbered by element in the order of the structure's list, and are given only where an element's atoms differ by 0.05 e or more.", "A Bader charge is not an oxidation state: in a salt it's usually smaller, and in an alloy it also counts how the atoms share the space.", "Our own script averages the atoms' charges, and gives any maximum of the density on a bond between two like atoms of a non-metal or metalloid to those atoms.", "The remaining notes are on the crystal's structure and ground state.", "In a crystal of molecules, the gap in r²SCAN+rVV10 was typically 35 to 45% narrower than by G₀W₀ in our tests."], "structure": {"cell": {"a": 5.083, "b": 18.275, "c": 7.603}, "sites": [["C", "4c", 0.0873, 0.1748, 0.3496], ["C", "4c", 0.0732, 0.3954, 0.0923], ["C", "4c", 0.0992, 0.0933, 0.3924], ["C", "4c", 0.1262, 0.4775, 0.0895], ["C", "4c", 0.0963, 0.8139, 0.1939], ["C", "4c", 0.1819, 0.8491, 0.8991], ["H", "4c", 0.0442, 0.6185, 0.2081], ["H", "4c", 0.0445, 0.621, 0.9785], ["H", "4c", 0.1429, 0.2344, 0.5582], ["H", "4c", 0.0481, 0.8667, 0.7956], ["H", "4c", 0.1812, 0.0598, 0.2869], ["H", "4c", 0.2859, 0.1918, 0.31], ["H", "4c", 0.2453, 0.4916, 0.974], ["H", "4c", 0.2443, 0.4922, 0.2048], ["H", "4c", 0.2733, 0.2914, 0.1184], ["O", "4c", 0.0063, 0.7854, 0.4927], ["O", "4c", 0.0263, 0.8558, 0.0601], ["O", "4c", 0.2194, 0.2718, 0.8038], ["F", "4c", 0.1496, 0.9314, 0.4294], ["F", "4c", 0.2456, 0.0833, 0.54]], "relaxed_in": "r²SCAN+rVV10", "starting_structure": "a measured one from the Crystallography Open Database"}, "values": {"mean_charges_e": {"C": 0.65, "H": 0.11, "O": -1.19, "F": -0.68}, "charges_of_unlike_sites_e": {"C1": 0.59, "C2": 0.03, "C3": 1.17, "C4": 0.03, "C5": 1.68, "C6": 0.41, "H1": 0.04, "H2": 0.01, "H3": 0.64, "H4": 0.07, "H5": 0.09, "H6": 0.1, "H7": -0.02, "H8": 0.02, "H9": 0.06, "O1": -1.18, "O2": -1.16, "O3": -1.23}, "mean_basin_volumes_Å3": {"C": 6.7, "H": 5.9, "O": 15.4, "F": 15.8}}, "ground_state": {"method": "r²SCAN+rVV10", "program": "our DFT code", "energy_above_hull_meV_per_atom": 231, "magnetic_order": "none"}, "notes_on_the_results": {"notes": ["The basins leave out 3% of the cell, where the density is under 0.001 electrons per bohr³.", "The remaining notes are on the crystal's structure and ground state.", "Its volume ends 6% smaller than in the measured structure from which it began. The calculation leaves out thermal and zero-point expansion."]}, "run_times": {"this_property": ["Our DFT code, r²SCAN+rVV10 single point with Bader charges (80 atoms, 64 k-points): 84 s on 16 vCPUs (Intel Xeon)."]}}